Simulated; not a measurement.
{"formula": "TbN", "space_group": "Fm-3m", "property": "dielectric response", "method": {"name": "r²SCAN perturbation theory, at 0 K", "program": "our DFT code", "known_error": "In our tests against measurements, in r²SCAN, electronic permittivities of main-group and closed-shell compounds were typically 4% too high (65 crystals), and static ones over 40 were from 6 to 130% too high, the largest worst (8, mostly measured at room temperature), but no tested crystal had 4f in the core without being an oxide."}, "notes": ["In our runs in r²SCAN the transverse optical mode of such rare-earth nitrides was soft, and imaginary in LaN, NdN and SmN, whose measured structures are cubic. Other calculations also find cubic LaN unstable at 0 K, but stable at 500 K (Chen et al., arXiv:2104.12879). So the real mode may be much stiffer at room temperature, and any value that rests on it is doubtful.", "In our tests on crystals that have gaps under 1.5 eV and no Pb or Bi, the electronic permittivity was up to 40% off.", "The indices and the reflectance, at normal incidence, hold well below the gap and above the vibrations, and the polarisability is by Clausius and Mossotti's relation.", "The listed frequencies are harmonic, at Γ and transverse, with each degenerate set given once. Stability away from Γ wasn't calculated.", "The remaining notes are on the crystal's structure and ground state.", "Tb is calculated as trivalent, with its 4f electrons held in the core, so their moment and levels are left out. Its PAW file is pslibrary's, regenerated with an added f projector that was set by agreement with VASP."], "caution": "Some of these results are doubtful; see the notes after them.", "structure": {"cell": {"a": 4.926}, "sites": [["Tb", "4a", 0, 0, 0], ["N", "4b", 0.5, 0.5, 0.5]], "relaxed_in": "r²SCAN", "starting_structure": "a measured one from the Crystallography Open Database"}, "values": {"static_permittivity": 179, "electronic_permittivity": 11.9, "ionic_permittivity": 167, "refractive_index": 3.45, "principal_refractive_indices": [3.45, 3.45, 3.45], "birefringence": 0.0, "reflectance_below_the_gap": 0.303, "electronic_polarisability_Å3_per_formula_unit": 5.6, "static_permittivity_tensor": [[179, 0, 0], [0, 179, 0], [0, 0, 179]], "electronic_permittivity_tensor": [[11.9, 0, 0], [0, 11.9, 0], [0, 0, 11.9]], "born_charges_e": [{"site": "Tb", "mean": 4.71}, {"site": "N", "mean": -4.71}], "infrared_active_frequencies_cm-1": [130], "permittivity_that_each_adds": [167], "other_optical_frequencies_cm-1": [], "highest_polar_longitudinal_frequency_cm-1": 505}, "ground_state": {"method": "r²SCAN", "program": "our DFT code", "energy_above_hull_meV_per_atom": 0, "magnetic_order_without_4f_moments": "none"}, "notes_on_the_results": {"notes": ["The least direct gap is only 0.63 eV in r²SCAN, whose gaps are usually too narrow, so the electronic permittivity and the figures that grow with it may be too large. In our tests r²SCAN's ε∞ was 7% above measurement in GaAs, but 29% in Cu₂O, whose band edge has d states.", "The ions' part of the static permittivity comes from the vibration at 130 cm⁻¹, whose kinetic energy is 92% N.", "The structure's symmetry forbids piezoelectricity.", "The remaining notes are on the crystal's structure and ground state.", "In r²SCAN, a gap as narrow as this crystal's is often half the real one, or less."]}, "run_times": {"this_property": ["Our DFT code, r²SCAN DFPT Γ-point phonons, permittivity and Born charges with their ground state (2 atoms, 11×11×11 k-mesh, 16×16×16 k-mesh for the field's response in a reduced basis, 22×22×22 k-mesh for the sum of the electric susceptibility): 55 s on 4 vCPUs (AMD EPYC).", "Our DFT code, r²SCAN DFPT Γ-point phonons with their ground state (2 atoms, 17×17×17 k-mesh): 29 s on 4 vCPUs (AMD EPYC).", "Together these used 5.6 vCPU-minutes."]}}